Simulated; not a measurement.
{"formula": "AgHg2GaSe4", "space_group": "I-42m", "property": "band gap", "method": {"name": "HSE06, without phonons or spin–orbit coupling, but for the values that name the coupling", "program": "dft", "known_error": "In our tests on 80 compounds of Cu or Ag, HSE06 missed the measured gap by 0.35 eV on average, and was usually too narrow."}, "notes": ["The change that spin–orbit coupling makes to the gap is from HSE06 made self-consistent with it.", "The remaining notes are on the crystal's structure and ground state.", "r²SCAN+rVV10 puts Cu's and Ag's filled d levels too high, so such a compound's gap is typically 0.6 to 1.1 eV too narrow, and can close."], "structure": {"cell": {"a": 6.063, "c": 11.613}, "sites": [["Ag", "2a", 0, 0, 0], ["Hg", "4d", 0, 0.5, 0.25], ["Ga", "2b", 0, 0, 0.5], ["Se", "8i", 0.2346, 0.2346, 0.3849]], "relaxed_in": "r²SCAN+rVV10", "starting_structure": "a calculated one, made by putting other elements into a structure from the Materials Project or the Crystallography Open Database and relaxing it with the learned potential PET-OMat"}, "values": {"band_gap_eV": 0.6, "gap_type": "direct", "valence_top_at": "Γ", "conduction_bottom_at": "Γ", "least_direct_gap_eV": 0.6, "band_gap_with_spin_orbit_eV": 0.51, "least_direct_gap_with_spin_orbit_eV": 0.51}, "ground_state": {"method": "r²SCAN+rVV10", "program": "dft", "energy_above_hull_meV_per_atom": 14, "band_gap_eV": 0.0, "band_gap_with_spin_orbit_eV": 0.0, "magnetic_order": "none"}, "notes_on_the_results": {"notes": ["The structure was relaxed as a metal's, since r²SCAN+rVV10 leaves it no gap."]}, "run_times": {"this_property": ["HSE06 single point with band energies, 2 runs (8 atoms, 75 k-points): 36 s (bands at 3 k-points) and 38 s (bands at 1 k-point) on 16 vCPUs (AMD EPYC).", "HSE06 single point (8 atoms, 75 k-points): 45 s on 16 vCPUs (Intel Xeon).", "HSE06+SOC single point (8 atoms, 75 k-points): 2.4 min on 16 vCPUs (AMD EPYC).", "HSE06+SOC single point with band energies (8 atoms, 75 k-points, bands at 3 k-points): 3.6 min on 32 vCPUs (AMD EPYC).", "Together these used 3.1 vCPU-hours."]}}